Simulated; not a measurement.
{"series": "A monolayer of NbOI₂", "what_changes": "the biaxial strain", "about": "These values are gathered from the members' own records, and the series may have further members that aren't given here. A pair of members is compared in the methods that have both. The methods disagree on it if two put it in opposite orders, each by more than any stated margin, and it's otherwise too close to tell if one is within that margin. Signs are counted likewise. A percentage is null where the mean size is within the margin. Agreement between methods doesn't show that they're right.", "quantities": [{"quantity": "the size of the polarisation along x, in pC/m", "methods_and_checks": ["Plane-wave PAW DFT in VASP, for free-standing layers with static nuclei, each in its method's own structure. Any values in HSE06 or the RPA are instead single points on the r²SCAN+rVV10 structures. Each layer's type of structure is assumed, and it may never have been made in that form. The layer has metal–oxygen chains along x, which halogens bridge along y, in a rectangular cell of 8 atoms. Its polar shift is the metals' along x, from midway between their oxygens. The pairing is the difference between the long and short metal–metal distances along y. The barrier is the top of the path over the polar form, with that form's lattice held. Polarisations, energies and gaps weren't checked against measurements. r²SCAN+rVV10's polar displacements are 21% off those measured in bulk crystals."], "members": [{"member": "−2% strain", "note": "In LDA it's unstable, and is left out.", "r²SCAN+rVV10": 0.0, "r²SCAN": 0.0, "PBEsol": 0.0}, {"member": "−1% strain", "r²SCAN+rVV10": 54.0, "r²SCAN": 96.0, "HSE06": 53.0, "PBEsol": 0.0, "LDA": 0.0}, {"member": "0% strain", "r²SCAN+rVV10": 113.0, "r²SCAN": 135.0, "PBEsol": 45.0, "HSE06": 111.0, "LDA": 0.0}, {"member": "+1% strain", "r²SCAN+rVV10": 146.0, "r²SCAN": 162.0, "PBEsol": 112.0, "LDA": 66.0, "HSE06": 142.0}, {"member": "+2% strain", "r²SCAN+rVV10": 169.0, "r²SCAN": 181.0, "PBEsol": 146.0, "LDA": 120.0, "HSE06": 165.0}, {"member": "+4% strain", "r²SCAN+rVV10": 202.0, "r²SCAN": 210.0, "PBEsol": 188.0, "LDA": 173.0, "HSE06": 197.0}], "agreement": {"margin": 2.0, "all methods": {"on_each_member's_sign": {"agree": 3, "disagree": 0, "too_close_to_tell": 3}, "on_each_pair's_order": {"agree": 13, "disagree": 0, "too_close_to_tell": 2}}, "r²SCAN against r²SCAN+rVV10": {"on_each_member's_sign": {"agree": 5, "disagree": 0}, "on_each_pair's_order": {"agree": 15, "disagree": 0}, "mean_difference": 16.7, "mean_absolute_difference_as_percent_of_the_mean_size": 14.6, "mean_absolute_difference_in_changes_between_members_as_percent_of_their_mean_size": 18.4}, "PBEsol against r²SCAN+rVV10": {"on_each_member's_sign": {"agree": 4, "disagree": 0, "too_close_to_tell": 2}, "on_each_pair's_order": {"agree": 14, "disagree": 0}, "mean_difference": -32.2, "mean_absolute_difference_as_percent_of_the_mean_size": 28.2, "mean_absolute_difference_in_changes_between_members_as_percent_of_their_mean_size": 33.9}, "HSE06 against r²SCAN+rVV10": {"on_each_member's_sign": {"agree": 5, "disagree": 0}, "on_each_pair's_order": {"agree": 10, "disagree": 0}, "mean_difference": -3.2, "mean_absolute_difference_as_percent_of_the_mean_size": 2.3, "mean_absolute_difference_in_changes_between_members_as_percent_of_their_mean_size": 2.8}, "LDA against r²SCAN+rVV10": {"on_each_member's_sign": {"agree": 3, "disagree": 0, "too_close_to_tell": 2}, "on_each_pair's_order": {"agree": 9, "disagree": 0}, "mean_difference": -65.0, "mean_absolute_difference_as_percent_of_the_mean_size": 47.5, "mean_absolute_difference_in_changes_between_members_as_percent_of_their_mean_size": 56.5}}}, {"quantity": "the energy with no polar shift over the polar form's, on that form's lattice, in meV per cell", "methods_and_checks": ["Plane-wave PAW DFT in VASP, for free-standing layers with static nuclei, each in its method's own structure. Any values in HSE06 or the RPA are instead single points on the r²SCAN+rVV10 structures. Each layer's type of structure is assumed, and it may never have been made in that form. The layer has metal–oxygen chains along x, which halogens bridge along y, in a rectangular cell of 8 atoms. Its polar shift is the metals' along x, from midway between their oxygens. The pairing is the difference between the long and short metal–metal distances along y. The barrier is the top of the path over the polar form, with that form's lattice held. Polarisations, energies and gaps weren't checked against measurements. r²SCAN+rVV10's polar displacements are 21% off those measured in bulk crystals."], "members": [{"member": "−2% strain", "note": "In LDA it's unstable, and is left out.", "r²SCAN+rVV10": 0.0, "r²SCAN": 0.0, "PBEsol": 0.0}, {"member": "−1% strain", "r²SCAN+rVV10": 0.94, "r²SCAN": 9.98, "PBEsol": 0.0, "LDA": 0.0, "HSE06": 8.78}, {"member": "0% strain", "r²SCAN+rVV10": 20.9, "r²SCAN": 45.67, "PBEsol": 0.37, "LDA": 0.0, "HSE06": 57.17}, {"member": "+1% strain", "r²SCAN+rVV10": 65.91, "r²SCAN": 106.06, "PBEsol": 17.44, "LDA": 1.9, "HSE06": 129.39}, {"member": "+2% strain", "r²SCAN+rVV10": 134.66, "r²SCAN": 189.75, "PBEsol": 58.85, "LDA": 24.21, "HSE06": 224.64}, {"member": "+4% strain", "r²SCAN+rVV10": 338.51, "r²SCAN": 422.43, "PBEsol": 209.42, "LDA": 139.06, "HSE06": 479.86}], "agreement": {"margin": 0.5, "all methods": {"on_each_member's_sign": {"agree": 3, "disagree": 0, "too_close_to_tell": 3}, "on_each_pair's_order": {"agree": 12, "disagree": 0, "too_close_to_tell": 3}}, "r²SCAN against r²SCAN+rVV10": {"on_each_member's_sign": {"agree": 5, "disagree": 0}, "on_each_pair's_order": {"agree": 15, "disagree": 0}, "mean_difference": 35.5, "mean_absolute_difference_as_percent_of_the_mean_size": 38.0, "mean_absolute_difference_in_changes_between_members_as_percent_of_their_mean_size": 26.8}, "PBEsol against r²SCAN+rVV10": {"on_each_member's_sign": {"agree": 3, "disagree": 0, "too_close_to_tell": 3}, "on_each_pair's_order": {"agree": 12, "disagree": 0, "too_close_to_tell": 3}, "mean_difference": -45.8, "mean_absolute_difference_as_percent_of_the_mean_size": 49.0, "mean_absolute_difference_in_changes_between_members_as_percent_of_their_mean_size": 42.0}, "LDA against r²SCAN+rVV10": {"on_each_member's_sign": {"agree": 3, "disagree": 0, "too_close_to_tell": 2}, "on_each_pair's_order": {"agree": 9, "disagree": 0}, "mean_difference": -79.1, "mean_absolute_difference_as_percent_of_the_mean_size": 70.6, "mean_absolute_difference_in_changes_between_members_as_percent_of_their_mean_size": 61.7}, "HSE06 against r²SCAN+rVV10": {"on_each_member's_sign": {"agree": 5, "disagree": 0}, "on_each_pair's_order": {"agree": 10, "disagree": 0}, "mean_difference": 67.8, "mean_absolute_difference_as_percent_of_the_mean_size": 60.4, "mean_absolute_difference_in_changes_between_members_as_percent_of_their_mean_size": 40.7}}}, {"quantity": "the polar shift along x, in Å", "methods_and_checks": ["Plane-wave PAW DFT in VASP, for free-standing layers with static nuclei, each in its method's own structure. Any values in HSE06 or the RPA are instead single points on the r²SCAN+rVV10 structures. Each layer's type of structure is assumed, and it may never have been made in that form. The layer has metal–oxygen chains along x, which halogens bridge along y, in a rectangular cell of 8 atoms. Its polar shift is the metals' along x, from midway between their oxygens. The pairing is the difference between the long and short metal–metal distances along y. The barrier is the top of the path over the polar form, with that form's lattice held. Polarisations, energies and gaps weren't checked against measurements. r²SCAN+rVV10's polar displacements are 21% off those measured in bulk crystals."], "members": [{"member": "−2% strain", "note": "In LDA it's unstable, and is left out.", "r²SCAN+rVV10": 0.0, "r²SCAN": 0.001, "PBEsol": 0.0}, {"member": "−1% strain", "r²SCAN+rVV10": 0.048, "r²SCAN": 0.089, "PBEsol": 0.0, "LDA": 0.0}, {"member": "0% strain", "r²SCAN+rVV10": 0.108, "r²SCAN": 0.133, "PBEsol": 0.038, "LDA": 0.0}, {"member": "+1% strain", "r²SCAN+rVV10": 0.148, "r²SCAN": 0.17, "PBEsol": 0.104, "LDA": 0.058}, {"member": "+2% strain", "r²SCAN+rVV10": 0.182, "r²SCAN": 0.202, "PBEsol": 0.144, "LDA": 0.113}, {"member": "+4% strain", "r²SCAN+rVV10": 0.242, "r²SCAN": 0.261, "PBEsol": 0.21, "LDA": 0.186}], "agreement": {"margin": 0.01, "all methods": {"on_each_member's_sign": {"agree": 3, "disagree": 0, "too_close_to_tell": 3}, "on_each_pair's_order": {"agree": 13, "disagree": 0, "too_close_to_tell": 2}}, "r²SCAN against r²SCAN+rVV10": {"on_each_member's_sign": {"agree": 5, "disagree": 0}, "on_each_pair's_order": {"agree": 15, "disagree": 0}, "mean_difference": 0.0213, "mean_absolute_difference_as_percent_of_the_mean_size": 17.6, "mean_absolute_difference_in_changes_between_members_as_percent_of_their_mean_size": 13.3}, "PBEsol against r²SCAN+rVV10": {"on_each_member's_sign": {"agree": 4, "disagree": 0, "too_close_to_tell": 2}, "on_each_pair's_order": {"agree": 14, "disagree": 0}, "mean_difference": -0.0387, "mean_absolute_difference_as_percent_of_the_mean_size": 31.9, "mean_absolute_difference_in_changes_between_members_as_percent_of_their_mean_size": 24.5}, "LDA against r²SCAN+rVV10": {"on_each_member's_sign": {"agree": 3, "disagree": 0, "too_close_to_tell": 2}, "on_each_pair's_order": {"agree": 9, "disagree": 0}, "mean_difference": -0.0742, "mean_absolute_difference_as_percent_of_the_mean_size": 51.0, "mean_absolute_difference_in_changes_between_members_as_percent_of_their_mean_size": 33.3}}}, {"quantity": "the gap, in eV", "methods_and_checks": ["Plane-wave PAW DFT in VASP, for free-standing layers with static nuclei, each in its method's own structure. Any values in HSE06 or the RPA are instead single points on the r²SCAN+rVV10 structures. Each layer's type of structure is assumed, and it may never have been made in that form. The layer has metal–oxygen chains along x, which halogens bridge along y, in a rectangular cell of 8 atoms. Its polar shift is the metals' along x, from midway between their oxygens. The pairing is the difference between the long and short metal–metal distances along y. The barrier is the top of the path over the polar form, with that form's lattice held. Polarisations, energies and gaps weren't checked against measurements. r²SCAN+rVV10's polar displacements are 21% off those measured in bulk crystals."], "members": [{"member": "−2% strain", "note": "In LDA it's unstable, and is left out.", "r²SCAN+rVV10": 0.961, "r²SCAN": 0.994, "PBEsol": 0.626, "PBEsol with spin–orbit coupling": 0.557, "HSE06": 1.515}, {"member": "−1% strain", "r²SCAN+rVV10": 1.048, "r²SCAN": 1.108, "PBEsol": 0.673, "PBEsol with spin–orbit coupling": 0.589, "LDA": 0.616, "HSE06": 1.598}, {"member": "0% strain", "r²SCAN+rVV10": 1.127, "r²SCAN": 1.176, "PBEsol": 0.66, "PBEsol with spin–orbit coupling": 0.615, "LDA": 0.603, "HSE06": 1.771}, {"member": "+1% strain", "r²SCAN+rVV10": 1.194, "r²SCAN": 1.235, "PBEsol": 0.742, "PBEsol with spin–orbit coupling": 0.727, "LDA": 0.617, "HSE06": 1.851}, {"member": "+2% strain", "r²SCAN+rVV10": 1.253, "r²SCAN": 1.295, "PBEsol": 0.82, "PBEsol with spin–orbit coupling": 0.813, "LDA": 0.7, "HSE06": 1.919}, {"member": "+4% strain", "r²SCAN+rVV10": 1.371, "r²SCAN": 1.412, "PBEsol": 0.966, "PBEsol with spin–orbit coupling": 0.96, "LDA": 0.855, "HSE06": 2.048}], "agreement": {"margin": 0.02, "all methods": {"on_each_member's_sign": {"agree": 6, "disagree": 0}, "on_each_pair's_order": {"agree": 12, "disagree": 0, "too_close_to_tell": 3}}, "r²SCAN against r²SCAN+rVV10": {"on_each_member's_sign": {"agree": 6, "disagree": 0}, "on_each_pair's_order": {"agree": 15, "disagree": 0}, "mean_difference": 0.0443, "mean_absolute_difference_as_percent_of_the_mean_size": 3.8, "mean_absolute_difference_in_changes_between_members_as_percent_of_their_mean_size": 5.9}, "PBEsol against r²SCAN+rVV10": {"on_each_member's_sign": {"agree": 6, "disagree": 0}, "on_each_pair's_order": {"agree": 14, "disagree": 0}, "mean_difference": -0.411, "mean_absolute_difference_as_percent_of_the_mean_size": 35.5, "mean_absolute_difference_in_changes_between_members_as_percent_of_their_mean_size": 33.6}, "PBEsol with spin–orbit coupling against r²SCAN+rVV10": {"on_each_member's_sign": {"agree": 6, "disagree": 0}, "on_each_pair's_order": {"agree": 15, "disagree": 0}, "mean_difference": -0.449, "mean_absolute_difference_as_percent_of_the_mean_size": 38.7, "mean_absolute_difference_in_changes_between_members_as_percent_of_their_mean_size": 26.6}, "HSE06 against r²SCAN+rVV10": {"on_each_member's_sign": {"agree": 6, "disagree": 0}, "on_each_pair's_order": {"agree": 15, "disagree": 0}, "mean_difference": 0.625, "mean_absolute_difference_as_percent_of_the_mean_size": 53.9, "mean_absolute_difference_in_changes_between_members_as_percent_of_their_mean_size": 36.0}, "LDA against r²SCAN+rVV10": {"on_each_member's_sign": {"agree": 5, "disagree": 0}, "on_each_pair's_order": {"agree": 7, "disagree": 0, "too_close_to_tell": 3}, "mean_difference": -0.52, "mean_absolute_difference_as_percent_of_the_mean_size": 43.4, "mean_absolute_difference_in_changes_between_members_as_percent_of_their_mean_size": 42.4}}}, {"quantity": "the barrier to uniform reversal with the lattice held, in meV per cell", "methods_and_checks": ["Plane-wave PAW DFT in VASP, for free-standing layers with static nuclei, each in its method's own structure. Any values in HSE06 or the RPA are instead single points on the r²SCAN+rVV10 structures. Each layer's type of structure is assumed, and it may never have been made in that form. The layer has metal–oxygen chains along x, which halogens bridge along y, in a rectangular cell of 8 atoms. Its polar shift is the metals' along x, from midway between their oxygens. The pairing is the difference between the long and short metal–metal distances along y. The barrier is the top of the path over the polar form, with that form's lattice held. Polarisations, energies and gaps weren't checked against measurements. r²SCAN+rVV10's polar displacements are 21% off those measured in bulk crystals."], "members": [{"member": "−1% strain", "r²SCAN+rVV10": 0.7, "r²SCAN": 5.59}, {"member": "0% strain", "r²SCAN+rVV10": 11.22, "r²SCAN": 23.82, "PBEsol": 0.33, "HSE06": 30.29}, {"member": "+1% strain", "r²SCAN+rVV10": 34.08, "r²SCAN": 54.33, "PBEsol": 9.14, "LDA": 1.07, "HSE06": 66.19}, {"member": "+2% strain", "r²SCAN+rVV10": 68.73, "r²SCAN": 96.34, "PBEsol": 30.12, "LDA": 12.48, "HSE06": 113.77}, {"member": "+4% strain", "r²SCAN+rVV10": 170.83, "r²SCAN": 212.63, "PBEsol": 105.78, "LDA": 70.44, "HSE06": 240.47}]}]}